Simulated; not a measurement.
{"formula": "KCdVBr6", "space_group": "C2/c", "property": "effective masses", "method": {"name": "r²SCAN+U+rVV10 without spin–orbit coupling or phonons, as the bare bands' conductivity masses, averaged over each edge's carriers at 300 K", "program": "The DFT code and BoltzTraP2 26.3.1"}, "notes": ["A carrier's mass is the harmonic mean over directions.", "The distance to the next band is the least at one k-point, among the states within 0.1 eV of the edge.", "The moments are held in their order, which a real crystal may have lost at 300 K. Another order, even of nearly the same energy, can halve or double a heavy mass.", "Values are capped at 50 mₑ. A heavier mass is only rough, and the interpolation's noise can make it far too light.", "These masses can depend strongly on the U, and with the same U two codes differed by a quarter in one of our tests. Real carriers in such a crystal may hop as small polarons, which are left out.", "The remaining notes are on the crystal's structure and ground state.", "In our tests on five chlorides and bromides, the gap in r²SCAN with a U was up to 1.5 eV too narrow.", "r²SCAN+U+rVV10 can choose the wrong magnetic order, or give one to a crystal that really has none.", "With a U, an order of the d orbitals can distort a crystal far more than it really does."], "caution": "Some of these results are doubtful; see the notes after them.", "values": {"electron_mass_mₑ": 15, "electron_masses_by_direction_mₑ": {"along a": 5.3, "normal to the ab plane": "over 50", "along b": "over 50"}, "electron_density_of_states_mass_mₑ": 10, "effective_density_of_conduction_states_at_300_K_per_cm3": 7.9e+20, "distance_to_the_next_conduction_band_of_its_spin_eV": 0.0, "hole_mass_mₑ": 13, "hole_masses_by_direction_mₑ": {"at 2° from a": 7.3, "along b": 20, "at 2° from the normal to the ab plane": 27}, "hole_density_of_states_mass_mₑ": 10, "effective_density_of_valence_states_at_300_K_per_cm3": 8.2e+20, "distance_to_the_next_valence_band_of_its_spin_eV": 0.0}, "structure": {"cell": {"a": 6.912, "b": 11.993, "c": 13.746, "beta": 90.55}, "sites": [["K", "4a", 0, 0, 0], ["Cd", "4e", 0, 0.3336, 0.25], ["V", "4e", 0, 0.668, 0.25], ["Br", "8f", 0.1236, 0.4887, 0.8616], ["Br", "8f", 0.1685, 0.1916, 0.8604], ["Br", "8f", 0.201, 0.1788, 0.3591]], "relaxed_in": "r²SCAN+U+rVV10 (U = 1 eV on V)", "starting_structure": "a calculated one from the Alexandria database"}, "ground_state": {"method": "r²SCAN+U+rVV10", "program": "dft", "energy_above_hull_meV_per_atom": 37, "magnetic_order": "antiferromagnetic", "kind_of_order_is_decided_in_this_method": false}, "notes_on_the_results": {"notes": ["Electrons: 5.31 mₑ along a, 120 normal to the ab plane and 250 along b, with a harmonic mean of 14.9. Their density-of-states mass, with all bands and valleys, is 9.96 mₑ. At the edge's own wavevector, the next band of its spin lies 0.01 eV higher. Among the states within 0.1 eV of the edge, that vertical distance falls to zero.", "The gap of these bands, 1.48 eV, is well under HSE06's, 2.73, but HSE06 can overstate the gaps of such compounds, so either may be the nearer.", "The magnetic cell is twice as large as the crystal's primitive cell. That folds the bands, so the next band can be the same one, brought from another wavevector.", "The remaining notes are on the crystal's structure and ground state.", "The crystal's relaxation began in space group P-31c with 18 atoms in the primitive cell, and didn't keep that symmetry.", "The magnetic order is undecided, since the lowest states are too close to rank with confidence.", "The gap depends on the order: in r²SCAN+U+rVV10 and on the same k-points, another state, with a net moment of 2.0 μB per formula unit, has a gap that is 0.11 eV narrower."], "on_the_method": {"known_error": "We have no test on magnets or on bands as narrow as its electrons' and holes', whose masses depend strongly on the functional and the U, and whose real carriers often hop as small polarons."}}, "run_times": {"this_property": ["r²SCAN+U+rVV10 single point with band energies, 7 runs (36 atoms, 40 k-points, spin-polarised): from 52 s (bands at 1 k-point) to 12 min (bands at 160 k-points) on 16 vCPUs (Intel Xeon), summing to 38 min.", "BoltzTraP2, band interpolation and Boltzmann transport (36 atoms, 28 bands, 108 irreducible k-points): 3 s on 4 vCPUs (AMD EPYC).", "Together these used 10 vCPU-hours."]}}